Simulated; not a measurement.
{"formula": "Ta2O5", "space_group": "Cm", "property": "second-order optical susceptibility", "method": {"name": "r²SCAN perturbation theory to third order, for the electrons at low frequency with the ions held", "program": "The DFT code, with our own scripts for the figures over directions", "known_error": "In our tests on 17 crystals with gaps over 1.5 eV in r²SCAN, a main entry was typically 15% from the one measured with infrared light and at worst 3 times it, in NaNO₂, and small entries were far rougher."}, "notes": ["The response has local fields but no excitons, and keeps r²SCAN's own gap, which is about 3.7 eV on its k-mesh, though a mesh can miss the band edges.", "d is half of χ⁽²⁾, in Voigt's notation with x along a, y along b and z normal to both. Symmetry, and Kleinman's at low frequency, gives the entries that aren't listed, and all change sign in the inverted crystal.", "A powder's d is Kurtz and Perry's root mean square over orientations, which ignores phase matching. The largest d is a size, without its sign.", "Miller's ratio is the powder's d over the cube of the mean linear susceptibility.", "The values leave out spin–orbit coupling.", "The remaining notes are on the crystal's structure and ground state.", "In a wide-gap oxide of Ti, V, Nb, Ta, Mo or W, the gap in r²SCAN is typically 0 to 15% below the measured edge of absorption, by our tests."], "caution": "The crystal's structure or ground state is in some doubt; see the notes after the results.", "values": {"powder_d_pm_per_V": 1.8, "largest_d_with_pump_and_harmonic_polarised_alike_pm_per_V": 2.75, "light_polarised_for_that_d": "at θ = 9° from z and φ = 180° from x", "d_pm_per_V": {"d33": 2.73, "d31": 1.22, "d11": 1.18, "d32": 0.76, "d13": -0.09, "d12": 0.01}, "refractive_indices_for_light_polarised": {"at θ = 51° from z and φ = 0° from x": 2.104, "along b": 2.185, "at θ = 39° from z and φ = 180° from x": 2.3}, "miller_ratio_pm_per_V": 0.032}, "measured": ["Measured on Ta2O5 (phase not stated): refractive index 2.27 (at 488 nm).", "Measured on Ta2O5 (phase not stated): refractive index 2.28 (at 400 nm)."], "structure": {"cell": {"a": 12.646, "b": 6.989, "c": 7.149, "beta": 121.84}, "sites": [["Ta", "2a", 0, 0, 0], ["Ta", "2a", 0.0483, 0, 0.5536], ["Ta", "2a", 0.4796, 0, 0.4523], ["Ta", "2a", 0.5438, 0, 0.0457], ["Ta", "4b", 0.2739, 0.2641, 0.0405], ["O", "2a", 0.0739, 0, 0.3191], ["O", "2a", 0.3158, 0, 0.161], ["O", "2a", 0.5091, 0, 0.7393], ["O", "2a", 0.5946, 0, 0.3662], ["O", "2a", 0.7285, 0, 0.1449], ["O", "2a", 0.8262, 0, 0.9457], ["O", "2a", 0.9562, 0, 0.7042], ["O", "4b", 0.1249, 0.208, 0.0603], ["O", "4b", 0.165, 0.1949, 0.737], ["O", "4b", 0.4238, 0.2005, 0.9943], ["O", "4b", 0.4255, 0.269, 0.3751]], "relaxed_in": "r²SCAN", "starting_structure": "a calculated one from the Materials Project"}, "ground_state": {"method": "r²SCAN", "program": "dft", "energy_above_hull_meV_per_atom": 56, "magnetic_order": "none"}, "notes_on_the_results": {"notes": ["The remaining notes are on the crystal's structure and ground state.", "The crystal lies 56 meV per atom above another structure of this formula, one built by analogy with a form of Nb₂O₅, in space group C2/c.", "Another structure of this formula, one from the Materials Project in space group C2/m, lies 42 meV per atom below the crystal."]}, "run_times": {"this_property": ["r²SCAN DFPT Raman tensors and χ⁽²⁾ with their ground state (21 atoms, 3×3×3 k-mesh, further k-points of its own for the field's response): 1.9 min on 16 vCPUs (AMD EPYC)."]}}